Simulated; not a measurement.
{"formula": "AgGaTeSe", "space_group": "Cc", "property": "second-order optical susceptibility", "method": {"name": "r²SCAN perturbation theory to third order, for the electrons at low frequency with the ions held, on the structure from r²SCAN+rVV10", "program": "The DFT code, with our own scripts for the figures over directions", "known_error": "In our tests on CdTe, ZnGeP₂, GaAs and ZnO, whose gaps in r²SCAN are under 1.5 eV, the largest entries were 1.2, 1.2, 1.35 and 3.2 times those measured with infrared light (ZnO's by Zu et al., arXiv:2304.14532), and a smaller entry was far rougher."}, "notes": ["The response has local fields but no excitons, and keeps r²SCAN's own gap, which is about 0.8 eV on its k-mesh, though a mesh can miss the band edges.", "d is half of χ⁽²⁾, in Voigt's notation with x along a, y along b and z normal to both. Symmetry, and Kleinman's at low frequency, gives the entries that aren't listed, and all change sign in the inverted crystal.", "A powder's d is Kurtz and Perry's root mean square over orientations, which ignores phase matching. The largest d is a size, without its sign.", "The values leave out spin–orbit coupling.", "The remaining notes are on the crystal's structure and ground state.", "r²SCAN+rVV10 puts Cu's and Ag's filled d levels too high, so such a compound's gap is typically 0.6 to 1.1 eV too narrow, and can close."], "structure": {"cell": {"a": 8.706, "b": 8.704, "c": 7.113, "beta": 126.12}, "sites": [["Ag", "4a", 0, 0.135, 0], ["Ga", "4a", 0.0229, 0.3848, 0.4991], ["Te", "4a", 0.152, 0.1351, 0.7505], ["Se", "4a", 0.1268, 0.3899, 0.2485]], "relaxed_in": "r²SCAN+rVV10", "starting_structure": "a calculated one from the Open Quantum Materials Database"}, "values": {"powder_d_pm_per_V": 88.6, "largest_d_with_pump_and_harmonic_polarised_alike_pm_per_V": 147, "light_polarised_for_that_d": "at θ = 52° from z and φ = 0° from x", "d_pm_per_V": {"d32": 103, "d31": -97.9, "d13": -32.3, "d12": -14.0, "d11": -12.5, "d33": 2.88}, "refractive_indices_for_light_polarised": {"at θ = 61° from z and φ = 180° from x": 2.97, "along b": 2.98, "at θ = 29° from z and φ = 0° from x": 3.0}, "miller_ratio_pm_per_V": 0.18}, "ground_state": {"method": "r²SCAN+rVV10", "program": "dft", "energy_above_hull_meV_per_atom": 12, "magnetic_order": "none"}, "notes_on_the_results": {"notes": ["Miller's ratio is the powder's d over the cube of the mean linear susceptibility. The run bounds its own numerical error at 0.12 pm/V in an entry of d."]}, "run_times": {"this_property": ["r²SCAN DFPT Raman tensors and χ⁽²⁾ with their ground state (8 atoms, 4×4×4 k-mesh, 294-point k-mesh for the density and further k-points of its own for the field's response): 20 min on 16 vCPUs (AMD EPYC)."]}}